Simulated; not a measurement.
{"formula": "ZnAlSbTe", "space_group": "R3m", "property": "point defect", "of": {"defect": "Zn vacancy"}, "method": {"name": "r²SCAN+rVV10 supercell at one k-point, searched from several starting structures in PBEsol, corrected for its size, and set against HSE06's band edges", "program": "VASP 6.6.1, with our DFT code for the band edges and the permittivity, and pydefect 0.10.1 for the correction", "known_error": "This sort of defect wasn't checked systematically, but donors' levels deeper than 0.1 eV were 0.4 eV from measured ones on average, and anion vacancies' 0.6 eV, and localised holes were up to 0.8 eV too deep; formation energies were 0.5 eV off for Schottky and Frenkel pairs, nearly all in halides, and a like calculation of neutral oxygen vacancies was 0.8 eV off."}, "notes": ["Charges from +2 to −2 were calculated, in a supercell of 48 atoms whose images lie 11.5 Å apart. There, at one mean-value k-point, away from Γ, VASP relaxed 13 defect structures with PBEsol, and then, with r²SCAN+rVV10, the best at each charge that the defect held. A relaxation stops, often at its first step in the second functional, once it is predicted to gain under 4 meV more in the first or 8 meV in the second, and that gain is counted. One that runs out of steps may have up to 50 meV left. The size correction (after Kumagai and Oba) uses a static permittivity of 11.0 to 11.2 by axis.", "At a charge of 0 or above, the vacancy's holes can bond the anions around it in many ways. So further starting structures brought those anions together, or moved one towards the empty site. The most promising new structures, if any, were also relaxed in r²SCAN+rVV10, and count where it finds them clearly lower. A still lower one isn't ruled out.", "The remaining notes are on the crystal's structure and ground state.", "The gap in r²SCAN+rVV10 is typically 20 to 30% too narrow, by our tests.", "With spin–orbit coupling a gap in r²SCAN+rVV10 is usually too narrow, so it needn't be nearer the real one than the gap without."], "caution": "Some of these results are doubtful; see the notes after them.", "values": {"host_band_gap_eV": 2.05, "stable_charges": [0, -1, -2], "further_charges_may_be_stable": true, "transition_levels": [{"charges": "0/-1", "above_valence_band_eV": null, "below_conduction_band_eV": null}, {"charges": "-1/-2", "above_valence_band_eV": 0.78, "below_conduction_band_eV": 1.27}], "formation_energy_with_fermi_level_at_valence_band_top_eV": {"0": null, "-1": 1.81, "-2": 2.6}, "formation_energy_with_fermi_level_in_mid_gap_eV": 0.55, "growth_for_these_energies": {"favours_the_defect": "most", "chemical_potentials_from_elements_at_0_K_eV": {"Zn": -0.45}, "in_equilibrium_with": ["the phases into which the crystal would decompose, in its place", "elemental Sb", "solid AlSb from the Materials Project", "solid ZnTe from the Materials Project", "solid ZnAl₂Te₄ from the Materials Project"]}, "opposite_growth": {"chemical_potentials_from_elements_at_0_K_eV": {"Zn": 0.0}, "in_equilibrium_with": ["the phases into which the crystal would decompose, in its place", "elemental Zn"], "adds_to_formation_energy_eV": 0.45}, "unpaired_electrons": {"-1": 1, "-2": 0}}, "structure": {"cell": {"a": 4.33, "c": 21.197}, "sites": [["Zn", "3a", 0, 0, 0], ["Al", "3a", 0, 0, 0.4969], ["Sb", "3a", 0, 0, 0.1229], ["Te", "3a", 0, 0, 0.6225]], "relaxed_in": "r²SCAN+rVV10", "starting_structure": "a calculated one from the Alexandria database"}, "ground_state": {"method": "r²SCAN+rVV10", "program": "our DFT code", "energy_above_hull_meV_per_atom": 9, "magnetic_order": "none"}, "notes_on_the_results": {"notes": ["Aligned by the mean electrostatic potential, HSE06's valence-band top lies 0.22 eV below r²SCAN+rVV10's, and its conduction-band bottom 0.21 eV above r²SCAN+rVV10's, whose gap is 1.62 eV with the supercell's settings. These values leave out spin–orbit coupling, which narrows the ground state's gap by 0.22 eV. Unless it is said below, a deep level stays put while those edges move, so its depth changes by that edge's shift.", "The level (0/−1) isn't given: a further hole may well be held like the one before it, but this method can't show how deeply. At the level (−1/−2) the hole is localised on a single Sb (one with 3 Al neighbours), though it is at the point of spreading. Its energy is taken from the orbital that it empties, in the distorted cell with that orbital filled, since r²SCAN would spread it out, and moves with the valence-band top from r²SCAN to HSE06. In our tests holes that spread this far over their neighbours came out 0.2 to 0.3 eV too deep in a cell of the usual size. It isn't known whether the defect can turn positive.", "At a charge of −2, its nearest Sb (at first 2.60 Å away) moves about 0.2 Å inwards, and its 3 nearest Te (at first 2.67 Å away) move about 0.15 Å inwards. At a charge of −1 the defect has the localised hole. 49% of its orbital is on one Sb, with 19% in all on three Te nearby. The Sb's 3 bonds to Al, of 2.63 Å, lengthen by 0.03 Å. The Sb moves 0.32 Å relative to those neighbours.", "These energies put the crystal 9 meV per atom above its competing phases of other formulas, which is within the functional's error, so it is taken as level with them, which narrows the chemical potentials' range or fixes them.", "The following capture's numbers are only for information, and aren't settled, since the carrier is loosely trapped, and in GaN such a one's emission came out 0.8 eV too low. At a charge of −1 the defect can capture an electron from the conduction-band bottom, which frees 1.27 eV. The atoms then move, by 4.2 amu^½ Å in mass-weighted distance, and give 0.32 eV to phonons, so the emission peaks at 0.95 eV. Of that relaxation, 0.04 eV is the correction for the cell's size, mostly for the ions' polarisation beyond it. The motion and its forces are only those within the cell. By the forces that set off that motion, the phonons' mean energy is 22 meV, and so the Huang–Rhys factor is 15. That makes the band 0.19 eV wide at half its height in the cold, and 0.31 eV at 300 K. The two states' parabolas cross 0.71 eV up, which is the classical barrier to capture without light. Any error in HSE06's gap passes into these energies.", "These numbers aren't settled, and are only for information. With the Fermi level at the valence-band top, the formation energy came out at 1.76 eV or less at a charge of 0. A bound isn't a run's energy, but that of the next charge with a weakly bound carrier added.", "With the Fermi level less than 0.75 eV below the conduction-band bottom its energy is below zero, so it would form until it had pushed the Fermi level back."]}, "run_times": {"this_property": ["Our DFT code, r²SCAN single point, 2 runs (4 atoms): 4 s (108 k-points) and 7 s (392 k-points) on 4 vCPUs (Intel Xeon 6975P-C).", "Our DFT code, r²SCAN single point with band energies, 3 runs (4 atoms): from 6 s (196 k-points, bands at 4 k-points) to 7 s (108 k-points, bands at 9 k-points) on 4 vCPUs, summing to 20 s.", "Our DFT code, HSE06 single point (4 atoms, 108 k-points): 27 s on 16 vCPUs (AMD EPYC).", "Our DFT code, r²SCAN DFPT Γ-point phonons, permittivity and Born charges with their ground state (4 atoms, 196 k-points, further k-points of its own for the field's response): 30 s on 16 vCPUs (AMD EPYC).", "pydefect, finite-size charge corrections, 13 runs: 2 to 3 s each on 4 vCPUs, summing to 29 s.", "Its runs, timed or not, include those on the perfect crystal, and any on an element, but not those behind its hull of competing phases."]}}